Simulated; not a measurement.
{"material": "amorphous SiO₂/largely crystalline HfO₂ with an oxide layer of 75% Ta and 25% Mo", "family": "dipole layers between amorphous silica and largely crystalline hafnia", "design": {"dopant": "Mo", "codopant": "Ta", "share": 75}, "added_cations_1e14_per_cm2": {"Mo": 1.81, "Ta": 5.44}, "method": "Learned potentials made this structure. NEP89 quenched the two films, and PET-MAD relaxed them, and then, with every mass set to 25 u, melted the middle of the stack at 5000 K, held it at 3200 K for 4.5 ps, cooled it to 1400 K in 9 ps and then to 100 K, and relaxed it. r²SCAN at 500 eV (PAW, Γ point, dipole correction) then relaxed it for up to 12 steps, towards 0.12 eV/Å. Atoms tagged 0 stayed where the potentials put them, and those tagged 2 moved as one body. The undoped stacks' and crystalline oxides' values were calculated beforehand in the DFT code, with the same PAW files. A threshold shift is the vacuum step of a blank, which is the same stack with a layer of HfO₂, less this stack's.", "check_against_measurements": "This method missed its check: for six elements, differences between mean shifts were 0.32 V off, where 0.25 was allowed and predicting no change gives 0.44. That supports a large change's direction, and not its size. The other quantities are unchecked. No measured shift was compared for Mo.", "limits": "There is no silicon channel, gate metal or fixed charge, and the layer was put at the interface by hand. The potentials have no explicit long-range electrostatics. PET-MAD's energies favour large dipoles more than r²SCAN's do, so it probably exaggerates differences between layers. The slab's free faces can set its gap. The melt's height is fixed by an assumed volume for each oxide, which the added thickness mostly repeats.", "note": "This is one small glass. Its step scatters from glass to glass by 0.6 to 1.2 V, depending on the layer, so only the mean of many is a prediction. A state's shares are as the DFT code divides it among the atoms, and another division would give other shares.", "zero_of_the_shifts": "The blank only adds HfO₂ to HfO₂, which should shift nothing, yet its vacuum step lies 0.26 ± 0.05 V from that of the stack with no layer, for an unknown cause. So the zero of these shifts is unsure by about that much, and those from the blank were mostly more negative than the measured ones.", "threshold_shift_of_all_cells_V": {"mean": -0.332, "standard_error": 0.071, "cells": 123, "mean_from_the_stack_with_no_layer": -0.061}, "left_out_of_the_mean_because": "the gap was under 0.2 eV", "r2SCAN": {"vacuum_step_hafnia_less_silica_eV": -3.431, "slab_gap_eV": 0.036, "highest_filled_state_shares": {"O": 0.94, "Si": 0.05, "Hf": 0.0, "Mo": 0.0, "Ta": 0.0}, "lowest_empty_state_shares": {"O": 0.33, "Si": 0.02, "Hf": 0.01, "Mo": 0.61, "Ta": 0.03}, "threshold_shift_V": 2.463, "largest_force_left_eV_per_angstrom": 0.279, "dopants": {"Mo": {"effective_coordination_number": 4.0, "oxygen_bond_angstrom": 1.812, "share_of_its_oxygens_on_Si": 0.3, "share_of_its_oxygens_on_Hf": 0.3}, "Ta": {"effective_coordination_number": 4.93, "oxygen_bond_angstrom": 1.938, "share_of_its_oxygens_on_Si": 0.12, "share_of_its_oxygens_on_Hf": 0.65}}, "Si_O_Si_bridges": 44, "oxygens_on_one_Si": 8, "O_O_bonds": 0}, "structure_from_the_learned_potentials": {"cell_angstrom": [10.5, 10.5, 30.0], "elements": "O O O Si O O Si O O Si Si Si O O Si Si O Si O Si O Si Si Si O O Si O Si O O O Si Si O O Si O O Si O O Si O O O O O O O O O O Si O Si Si O O Si O O O O O O O O Si O O O O Hf Hf O O O O O O O O Hf Hf O O Hf O O O Hf O O O O Hf Hf O O O O Hf O Hf O O O Hf O Hf Hf O O O O O Hf Hf Hf O O O Hf Hf O O Hf O Hf O O O Hf O Hf O O O O Hf O Hf O Mo O O Ta O Ta O Ta O O O O O Ta Ta O O O O O O O O O O O Ta Mo O", "tags": "01101111001111000100001000001101110101111011110100001100111001111000101021211221222121121211111111222211122221221211122112212211122222112112221111111111111111111111111111111", "positions_angstrom": [[9.99, 1.163, 5.303], [6.694, 1.52, 10.861], [8.269, 3.505, 14.938], [6.334, 0.602, 7.092], [10.225, 8.412, 9.269], [5.653, 3.954, 11.755], [6.926, 3.057, 11.348], [0.432, 9.426, 11.568], [8.33, 4.993, 7.795], [7.31, 4.896, 9.059], [10.1, 2.126, 9.209], [4.964, 8.971, 9.811], [8.659, 10.224, 10.583], [10.325, 3.519, 9.954], [10.016, 8.405, 7.683], [2.273, 7.023, 6.913], [2.165, 5.665, 6.015], [7.255, 7.461, 10.912], [5.89, 4.426, 8.379], [10.462, 2.546, 6.092], [2.137, 4.033, 8.084], [7.879, 7.685, 5.869], [4.184, 4.626, 11.735], [8.198, 4.75, 6.178], [9.816, 9.944, 7.182], [5.176, 10.099, 6.54], [4.969, 8.501, 6.762], [7.59, 0.715, 6.074], [3.17, 1.881, 12.779], [4.197, 8.007, 10.935], [8.616, 7.689, 7.307], [2.699, 0.517, 18.971], [0.105, 4.55, 11.123], [9.656, 8.958, 10.675], [2.608, 6.528, 8.438], [7.673, 3.842, 10.176], [9.007, 10.452, 5.857], [0.424, 3.867, 12.647], [3.71, 4.839, 10.197], [7.618, 0.673, 9.799], [2.321, 0.949, 11.78], [3.49, 7.952, 6.318], [4.843, 7.503, 12.33], [7.187, 6.338, 9.757], [8.558, 1.782, 9.108], [4.543, 1.063, 13.0], [8.546, 9.016, 5.106], [7.934, 3.054, 12.628], [6.987, 0.029, 8.458], [0.841, 7.789, 6.962], [8.214, 6.169, 5.336], [1.482, 3.083, 5.731], [4.848, 8.81, 13.39], [5.03, 10.346, 13.966], [6.249, 7.796, 6.024], [5.566, 3.624, 6.98], [2.42, 5.172, 9.278], [6.53, 8.804, 10.361], [0.393, 1.091, 10.156], [2.477, 4.132, 6.499], [10.492, 2.224, 7.674], [3.28, 3.429, 12.351], [4.103, 6.034, 12.602], [4.419, 10.442, 9.756], [2.315, 1.962, 14.165], [5.664, 2.043, 7.293], [4.088, 3.887, 6.352], [4.992, 8.235, 8.351], [0.797, 0.504, 11.604], [6.736, 4.058, 5.932], [1.258, 5.441, 10.433], [9.41, 3.754, 5.748], [3.56, 0.363, 22.881], [8.828, 0.481, 20.753], [2.148, 5.62, 23.365], [5.42, 7.968, 20.304], [10.356, 0.089, 19.524], [8.769, 2.121, 24.845], [8.77, 9.117, 24.846], [2.238, 5.656, 21.197], [1.033, 0.37, 23.08], [6.284, 3.871, 23.081], [0.711, 9.121, 24.892], [8.807, 3.72, 20.551], [10.064, 0.369, 24.472], [4.157, 10.472, 15.337], [6.563, 0.394, 14.345], [2.149, 9.12, 23.366], [4.947, 2.104, 17.927], [8.77, 5.621, 24.848], [0.365, 1.988, 17.741], [3.078, 10.108, 16.877], [1.852, 3.717, 19.347], [2.628, 7.02, 19.11], [10.063, 4.418, 18.506], [4.096, 5.321, 16.077], [3.61, 7.346, 20.846], [6.475, 1.872, 19.212], [8.812, 7.364, 22.888], [3.519, 9.118, 24.839], [8.812, 0.365, 22.889], [0.71, 2.121, 24.893], [1.094, 1.695, 19.661], [8.127, 9.079, 21.24], [6.102, 5.703, 19.501], [6.285, 0.372, 23.08], [3.559, 3.867, 22.882], [1.031, 3.87, 23.078], [4.812, 7.37, 24.467], [10.189, 2.26, 21.033], [7.4, 9.121, 23.373], [2.147, 2.121, 23.365], [2.591, 2.996, 16.729], [5.958, 2.12, 24.894], [7.03, 3.951, 19.273], [7.615, 7.228, 19.142], [4.85, 2.388, 20.524], [4.812, 0.369, 24.466], [10.064, 3.869, 24.471], [9.192, 0.712, 17.609], [2.439, 2.022, 21.223], [1.034, 7.369, 23.079], [6.285, 7.371, 23.082], [3.538, 3.869, 20.64], [4.812, 3.87, 24.466], [5.959, 5.62, 24.894], [0.262, 3.415, 15.386], [8.831, 7.178, 20.82], [7.515, 5.646, 21.177], [7.399, 2.121, 23.372], [3.517, 2.118, 24.836], [3.519, 5.621, 24.837], [0.712, 5.619, 24.892], [10.064, 7.369, 24.471], [1.351, 0.221, 15.921], [0.956, 5.721, 19.498], [3.561, 7.366, 22.881], [5.622, 2.931, 15.497], [10.025, 5.441, 20.904], [8.809, 3.868, 22.889], [7.399, 5.621, 23.374], [5.959, 9.122, 24.893], [3.804, 0.461, 20.719], [2.798, 9.172, 21.189], [9.243, 4.311, 13.448], [10.133, 7.388, 19.202], [4.821, 9.599, 17.815], [3.506, 6.576, 17.343], [9.86, 9.277, 17.16], [0.823, 3.808, 17.154], [9.23, 1.13, 15.555], [0.603, 1.486, 14.783], [4.384, 4.605, 18.564], [9.316, 6.539, 16.618], [6.405, 7.033, 12.227], [5.635, 0.049, 20.022], [2.905, 8.144, 16.566], [7.255, 1.939, 15.258], [4.362, 3.503, 16.853], [0.07, 1.002, 13.04], [9.22, 5.192, 11.71], [8.779, 7.792, 11.35], [1.678, 5.525, 17.372], [7.305, 8.485, 17.112], [5.25, 6.989, 18.025], [7.283, 1.497, 17.083], [9.206, 5.808, 14.17], [7.509, 2.077, 21.243], [8.609, 2.034, 19.132], [7.747, 10.26, 18.931], [6.185, 8.952, 18.807], [8.929, 7.827, 17.612], [4.758, 5.51, 20.933]]}, "structure_after_r2SCAN": {"cell_angstrom": [10.5, 10.5, 30.0], "elements": "O O O Si O O Si O O Si Si Si O O Si Si O Si O Si O Si Si Si O O Si O Si O O O Si Si O O Si O O Si O O Si O O O O O O O O O O Si O Si Si O O Si O O O O O O O O Si O O O O Hf Hf O O O O O O O O Hf Hf O O Hf O O O Hf O O O O Hf Hf O O O O Hf O Hf O O O Hf O Hf Hf O O O O O Hf Hf Hf O O O Hf Hf O O Hf O Hf O O O Hf O Hf O O O O Hf O Hf O Mo O O Ta O Ta O Ta O O O O O Ta Ta O O O O O O O O O O O Ta Mo O", "tags": "01101111001111000100001000001101110101111011110100001100111001111000101021211221222121121211111111222211122221221211122112212211122222112112221111111111111111111111111111111", "positions_angstrom": [[9.99, 1.163, 5.303], [6.672, 1.411, 10.778], [8.761, 2.65, 14.73], [6.334, 0.602, 7.092], [10.188, 8.316, 9.266], [5.632, 3.858, 11.56], [6.888, 2.955, 11.18], [0.507, 9.204, 11.524], [8.33, 4.993, 7.795], [7.31, 4.896, 9.059], [10.233, 1.976, 9.223], [4.929, 8.869, 9.853], [8.678, 10.107, 10.634], [10.523, 3.261, 10.131], [10.016, 8.405, 7.683], [2.273, 7.023, 6.913], [2.165, 5.665, 6.015], [7.249, 7.385, 10.952], [5.89, 4.426, 8.379], [10.462, 2.546, 6.092], [2.137, 4.033, 8.084], [7.879, 7.685, 5.869], [4.137, 4.414, 11.705], [8.198, 4.75, 6.178], [9.816, 9.944, 7.182], [5.176, 10.099, 6.54], [4.969, 8.501, 6.762], [7.59, 0.715, 6.074], [3.357, 1.548, 12.732], [4.218, 7.756, 10.9], [8.616, 7.689, 7.307], [3.114, -0.355, 18.978], [0.16, 4.448, 11.165], [9.662, 8.823, 10.692], [2.608, 6.528, 8.438], [7.718, 3.756, 10.078], [9.007, 10.452, 5.857], [0.429, 3.85, 12.726], [3.578, 4.704, 10.226], [7.672, 0.564, 9.802], [2.495, 0.645, 11.725], [3.49, 7.952, 6.318], [4.833, 7.238, 12.294], [7.208, 6.316, 9.76], [8.686, 1.653, 9.213], [4.738, 0.756, 13.034], [8.546, 9.016, 5.106], [7.818, 2.958, 12.51], [6.987, 0.029, 8.458], [0.841, 7.789, 6.962], [8.214, 6.169, 5.336], [1.482, 3.083, 5.731], [4.836, 8.506, 13.387], [5.216, 9.994, 13.94], [6.249, 7.796, 6.024], [5.566, 3.624, 6.98], [2.364, 5.166, 9.265], [6.5, 8.728, 10.445], [0.555, 0.834, 10.045], [2.477, 4.132, 6.499], [10.492, 2.224, 7.674], [3.389, 3.118, 12.362], [4.087, 5.789, 12.622], [4.335, 10.301, 9.906], [2.551, 1.507, 14.155], [5.664, 2.043, 7.293], [4.088, 3.887, 6.352], [4.992, 8.235, 8.351], [0.962, 0.258, 11.496], [6.736, 4.058, 5.932], [1.169, 5.433, 10.39], [9.41, 3.754, 5.748], [3.993, -0.532, 22.897], [9.203, -0.417, 20.764], [2.581, 4.725, 23.382], [5.829, 7.091, 20.263], [10.793, -0.837, 19.668], [9.202, 1.226, 24.862], [9.204, 8.222, 24.863], [2.671, 4.783, 21.224], [1.466, -0.525, 23.097], [6.717, 2.976, 23.097], [1.144, 8.226, 24.909], [9.237, 2.851, 20.542], [10.498, -0.526, 24.489], [4.506, 10.102, 15.414], [6.82, -0.119, 14.224], [2.582, 8.224, 23.383], [5.339, 1.249, 17.936], [9.203, 4.726, 24.864], [0.769, 1.072, 17.839], [3.42, 9.436, 16.847], [2.284, 2.842, 19.395], [3.025, 6.2, 19.148], [10.462, 3.514, 18.679], [4.374, 4.511, 16.147], [4.047, 6.471, 20.86], [6.879, 1.009, 19.194], [9.245, 6.469, 22.905], [3.952, 8.222, 24.855], [9.246, -0.53, 22.906], [1.143, 1.226, 24.91], [1.474, 0.778, 19.735], [8.494, 8.187, 21.271], [6.5, 4.841, 19.493], [6.718, -0.523, 23.097], [3.992, 2.972, 22.899], [1.464, 2.975, 23.094], [5.245, 6.475, 24.484], [10.592, 1.405, 21.07], [7.833, 8.226, 23.39], [2.58, 1.226, 23.382], [3.013, 2.119, 16.819], [6.391, 1.225, 24.91], [7.443, 3.08, 19.296], [8.022, 6.326, 19.111], [5.256, 1.495, 20.538], [5.245, -0.526, 24.483], [10.498, 2.974, 24.488], [9.573, -0.134, 17.596], [2.86, 1.123, 21.254], [1.467, 6.474, 23.096], [6.718, 6.476, 23.099], [3.973, 2.991, 20.646], [5.245, 2.974, 24.483], [6.392, 4.724, 24.911], [0.633, 2.602, 15.639], [9.203, 6.302, 20.818], [7.91, 4.772, 21.188], [7.832, 1.226, 23.389], [3.95, 1.223, 24.853], [3.952, 4.726, 24.854], [1.145, 4.724, 24.909], [10.497, 6.474, 24.488], [1.745, -0.48, 15.78], [1.354, 4.879, 19.576], [3.994, 6.47, 22.898], [6.15, 2.322, 15.625], [10.437, 4.611, 20.986], [9.242, 2.973, 22.906], [7.832, 4.726, 23.391], [6.392, 8.227, 24.91], [4.22, -0.42, 20.718], [3.223, 8.288, 21.221], [9.1, 4.059, 13.307], [10.53, 6.521, 19.227], [5.236, 8.775, 17.705], [3.81, 5.842, 17.33], [10.295, 8.452, 17.207], [1.288, 2.926, 17.32], [9.578, 0.298, 15.578], [0.898, 0.862, 14.745], [4.826, 3.722, 18.627], [9.806, 5.73, 16.6], [6.406, 6.822, 12.217], [6.015, -0.832, 19.97], [3.274, 7.433, 16.552], [7.69, 1.217, 15.267], [4.777, 2.698, 16.904], [0.272, 0.739, 12.972], [9.23, 5.067, 11.665], [8.771, 7.695, 11.414], [2.034, 4.714, 17.46], [7.728, 7.607, 17.092], [5.591, 6.15, 18.006], [7.702, 0.707, 17.118], [8.607, 5.347, 14.248], [7.915, 1.194, 21.266], [9.026, 1.124, 19.174], [8.152, 9.365, 18.926], [6.55, 8.081, 18.714], [9.364, 6.981, 17.617], [5.184, 4.641, 20.955]]}, "run_times": ["melt and quench of 2 cells with the learned potential PET-MAD, 64 runs (173 atoms): 2,261 to 5,002 s each on 4 vCPUs (AMD EPYC, Intel Xeon).", "r²SCAN relaxation, 128 runs (173 atoms): 143 to 1,154 s each on 16 vCPUs (AMD EPYC, Intel Xeon).", "HSE06 single point, 4 runs (173 atoms): 465 to 1,065 s each on 16 vCPUs (AMD EPYC, Intel Xeon)."]}